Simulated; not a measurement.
{"formula": "Bi2P4O13", "space_group": "C2/c", "property": "effective masses", "method": {"name": "r²SCAN without spin–orbit coupling or phonons, as the bare bands' conductivity masses, averaged over each edge's carriers at 300 K", "program": "The DFT code and BoltzTraP2 26.3.1"}, "notes": ["A carrier's mass is the harmonic mean over directions.", "The distance to the next band is the least at one k-point, among the states within 0.1 eV of the edge.", "Spin–orbit coupling on its heavy atoms can change the masses markedly.", "Coordinates of k are in the reciprocal axes of the conventional cell.", "The remaining notes are on the crystal's structure and ground state.", "With spin–orbit coupling a gap in r²SCAN is usually too narrow, so it needn't be nearer the real one than the gap without."], "caution": "Some of these results are doubtful; see the notes after them.", "values": {"electron_mass_mₑ": 1.5, "electron_masses_by_direction_mₑ": {"along c": 0.87, "along b": 1.4, "normal to the bc plane": 7.2}, "electron_density_of_states_mass_mₑ": 5.0, "effective_density_of_conduction_states_at_300_K_per_cm3": 2.8e+20, "conduction_bottom_at": "near k = (0, 0.6, 0)", "distance_to_the_next_conduction_band_eV": 0.06, "hole_mass_mₑ": 3.7, "hole_masses_by_direction_mₑ": {"along c": 2.4, "along b": 3.0, "normal to the bc plane": 15}, "hole_density_of_states_mass_mₑ": 4.4, "effective_density_of_valence_states_at_300_K_per_cm3": 2.3e+20, "valence_top_at": "Γ", "distance_to_the_next_valence_band_eV": 0.0}, "structure": {"cell": {"a": 12.035, "b": 6.906, "c": 13.291, "beta": 106.4}, "sites": [["Bi", "8f", 0.1963, -0.0003, 0.0597], ["P", "8f", 0.0105, 0.3569, 0.3632], ["P", "8f", 0.2303, 0.4942, 0.1592], ["O", "4e", 0, 0.267, 0.25], ["O", "8f", 0.0018, 0.1941, 0.4343], ["O", "8f", 0.0966, 0.4994, 0.1569], ["O", "8f", 0.112, 0.4926, 0.3935], ["O", "8f", 0.1999, 0.0061, 0.7272], ["O", "8f", 0.2476, 0.1802, 0.9025], ["O", "8f", 0.249, 0.3276, 0.5988]], "relaxed_in": "r²SCAN", "starting_structure": "a measured one from the Crystallography Open Database"}, "ground_state": {"method": "r²SCAN", "program": "dft", "energy_above_hull_meV_per_atom": 0, "magnetic_order": "none"}, "notes_on_the_results": {"notes": ["HSE06 puts the valence top near k = (0, 0.47, 0), so the holes' masses may differ from these.", "The remaining notes are on the crystal's structure and ground state.", "Without spin–orbit coupling, a wide gap in r²SCAN of an oxide of Bi is typically within about 10% of the measured edge of absorption."], "on_the_method": {"known_error": "We have no test on bands as narrow as its holes', whose masses depend strongly on the functional, and whose real carriers often hop as small polarons."}}, "run_times": {"this_property": ["r²SCAN single point with band energies, 7 runs (38 atoms, 24 k-points): from 8 s (bands at 1 k-point) to 74 s (bands at 320 k-points) on 16 vCPUs (AMD EPYC), summing to 4.5 min.", "BoltzTraP2, band interpolation and Boltzmann transport (38 atoms, 11 bands, 623 irreducible k-points): 18 s on 4 vCPUs (AMD EPYC).", "Together these used 73 vCPU-minutes."]}}